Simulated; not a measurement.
{"formula": "SrBiSb2", "space_group": "P4/mmm", "property": "Mössbauer parameters", "of": {"nucleus": "121Sb"}, "method": {"name": "r²SCAN+rVV10", "program": "dft", "known_error": "In our tests its isomer shifts missed 16 measured ones by 0.5 mm/s on average, and its quadrupole couplings missed 83 measured ones of various elements, three of them Sb's, by 10% in the median."}, "notes": ["The parameters are for atoms at rest. Velocities are for the γ ray of 37.13 keV. The coupling is eQVzz, for the ground level's tabulated quadrupole moment Q of −543 mb (Stone, IAEA, INDC(NDS)-0833, 2021).", "The isomer shift is against InSb, from the density at the nucleus by a straight line that is fitted to the measured shifts of 16 sites. In our tests that line put InSb itself at +0.47 mm/s, and not at zero. How well it ranks similar crystals hasn't been tested.", "Spin–orbit coupling is left out, which can move the gradients at and beside Bi and Sb. In our tests it moved some heavy elements' by next to nothing, and Bi's in Bi₂Se₃ by over half."], "values": {"sites": {"Sb": {"isomer_shift_mm_per_s": -2.68, "quadrupole_coupling_mm_per_s": -12.26, "Vzz_1e21_V_per_m2": 28.0, "asymmetry": 0.02, "Vzz_axis": "at right angles to c"}}}, "structure": {"cell": {"a": 5.056, "c": 4.648}, "sites": [["Sr", "1a", 0, 0, 0], ["Bi", "1c", 0.5, 0.5, 0], ["Sb", "2e", 0, 0.5, 0.5]], "relaxed_in": "r²SCAN+rVV10", "starting_structure": "a calculated one from the Alexandria database"}, "ground_state": {"method": "r²SCAN+rVV10", "program": "dft", "energy_above_hull_meV_per_atom": 129, "magnetic_order": "none"}, "notes_on_the_results": {"notes": ["By Löwdin's projections, Sb's valence shell holds 1.71 s and 3.29 p electrons, of which the p orbital along the axis of Vzz holds 0.93 electrons, and the two across it 1.18 each on average. These counts move charge from anions to cations, so they compare only between sites with like neighbours, and to about 0.03 electron. In our tests such counts followed large changes of a gradient, but not always those of about 10%. In a few test crystals an s electron was worth about −19 mm/s of shift, and a p electron +1."]}, "run_times": {"this_property": ["r²SCAN+rVV10 single point with electric field gradients, 2 runs (4 atoms): 7 s (3,380 k-points) and 18 s (8,228 k-points) on 16 vCPUs.", "r²SCAN+rVV10 single point (4 atoms, 1,764 k-points): 49 s on 4 vCPUs (Intel Xeon).", "Together these used 9.9 vCPU-minutes."]}}